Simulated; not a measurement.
{"formula": "CuZnGaSe3", "space_group": "Cm", "property": "point defect", "of": {"defect": "Se vacancy", "site": ["Se", "2a", 0.4996, 0, 0.763]}, "method": {"name": "r²SCAN supercell at one k-point, searched from several starting structures in PBEsol, corrected for its size, and set against HSE06's band edges", "program": "VASP 6.6.1, with our DFT code for the band edges and the permittivity, and pydefect 0.10.1 for the correction", "known_error": "Seven anion vacancies' levels were 0.6 eV from measured ones on average; formation energies were 0.5 eV off for Schottky and Frenkel pairs, nearly all in halides, and a like calculation of neutral oxygen vacancies was 0.8 eV off."}, "notes": ["The remaining notes are on the crystal's structure and ground state.", "r²SCAN puts Cu's and Ag's filled d levels too high, so such a compound's gap is typically 0.6 to 1.1 eV too narrow, and can close."], "caution": "Some of these results are doubtful; see the notes after them.", "values": {"host_band_gap_eV": 1.19, "stable_charges": [2, 0], "further_charges_may_be_stable": true, "transition_levels": [{"charges": "+2/0", "above_valence_band_eV": 0.17, "below_conduction_band_eV": 1.02}], "formation_energy_with_fermi_level_at_valence_band_top_eV": {"+2": 1.78, "+1": 2.51, "0": 2.12}, "formation_energy_with_fermi_level_in_mid_gap_eV": 2.12, "growth_for_these_energies": {"favours_the_defect": "most", "chemical_potentials_from_elements_at_0_K_eV": {"Se": -0.9}, "in_equilibrium_with": ["the phases into which the crystal would decompose, in its place", "elemental Cu", "solid ZnSe from the Materials Project", "solid CuGaSe₂ from the Materials Project", "solid ZnGa₂Se₄ from the Materials Project"]}, "opposite_growth": {"chemical_potentials_from_elements_at_0_K_eV": {"Se": -0.06}, "in_equilibrium_with": ["the phases into which the crystal would decompose, in its place", "solid ZnSe from the Materials Project", "solid CuGaSe₂ from the Materials Project", "solid ZnGa₂Se₄ from the Materials Project", "solid Cu₂GaSe₃ from OQMD"], "adds_to_formation_energy_eV": 0.83}}, "structure": {"cell": {"a": 13.153, "b": 3.971, "c": 5.63, "beta": 115.33}, "sites": [["Cu", "2a", 0, 0, 0], ["Zn", "2a", 0.3358, 0, 0.3422], ["Ga", "2a", 0.6635, 0, 0.6838], ["Se", "2a", 0.1636, 0, 0.4212], ["Se", "2a", 0.4996, 0, 0.763], ["Se", "2a", 0.8347, 0, 0.0857]], "relaxed_in": "r²SCAN", "starting_structure": "a calculated one from the Materials Project"}, "ground_state": {"method": "r²SCAN", "program": "our DFT code", "energy_above_hull_meV_per_atom": 15, "magnetic_order": "none"}, "notes_on_the_results": {"notes": ["Charges from +2 to 0 were calculated, in a supercell of 48 atoms whose images lie 9.7 Å apart. There, at one mean-value k-point, away from Γ, VASP relaxed nine defect structures with PBEsol, and then, with r²SCAN, the best at each charge that the defect held. A relaxation stops, often at its first step in the second functional, once it is predicted to gain under 4 meV more in the first or 8 meV in the second, and that gain is counted. One that runs out of steps may have up to 50 meV left. The size correction (after Kumagai and Oba) uses a static permittivity of 10.3 to 10.9 by axis, from our DFT code's perturbation theory with r²SCAN. That functional gives this crystal a direct gap of only 0.43 eV, so the permittivity is a rough one, from a coarse k-mesh that avoids the points of high symmetry. Of three sites it is on the one that is lowest at a charge of +2, by 0.16 and 0.30 eV in PBEsol. Its other charges were started only there, and on another site its levels may differ.", "Aligned by the mean electrostatic potential, HSE06's valence-band top lies 0.56 eV below r²SCAN's, and its conduction-band bottom 0.20 eV above r²SCAN's, whose gap is 0.43 eV with the supercell's settings. Unless it is said below, a deep level stays put while those edges move, so its depth changes by that edge's shift.", "The level (+2/0) takes more than one electron at once (negative U), and there the charge +1 lies 0.56 eV higher.", "At a charge of +2, its nearest Ga (at first 2.38 Å away) moves about 0.65 Å outwards, its 2 nearest Cu (at first 2.39 Å away) move about 0.6 Å outwards, and its nearest Zn (at first 2.43 Å away) moves about 0.65 Å outwards. At a charge of 0, its nearest Ga (at first 2.38 Å away) moves about 0.75 Å inwards, its 2 nearest Cu (at first 2.39 Å away) move about 0.45 Å outwards, and its nearest Zn (at first 2.43 Å away) moves about 0.05 Å outwards.", "These energies put the crystal 15 meV per atom above its competing phases of other formulas, which is within the functional's error, so it is taken as level with them, which narrows the chemical potentials' range or fixes them.", "No run was made at a negative charge, since the search stops where PBEsol shows no level of the defect's own for more electrons, so such a state isn't ruled out. That near the valence-band top, and at so high a charge, (+2/0) may not lie in the gap at all, given the error of the correction for the cell's size. Not every starting structure settled in the search for a distortion that traps an electron at a charge of +2, so a lower state at a charge of +1 may have been missed.", "These further numbers aren't settled. At a charge of +1 the search for a trapped electron found one that is bound by 0.75 eV, but its level reached the gap's other edge, where this method can't follow it. The distortion that traps the electron costs 0.29 eV, so that its light would peak at 0.15 eV.", "The level (+2/0) lies inside r²SCAN's own valence band, and would leave the gap if it moved with that edge to HSE06's."]}, "run_times": {"this_property": ["Our DFT code, r²SCAN single point (6 atoms, 64 k-points): 9 s on 4 vCPUs (AMD EPYC).", "Our DFT code, HSE06 single point with band energies (6 atoms, 135 k-points, bands at 3 k-points): 2.0 min on 16 vCPUs (AMD EPYC).", "Our DFT code, r²SCAN single point with band energies (6 atoms, 135 k-points, bands at 4 k-points): 13 s on 4 vCPUs (AMD EPYC).", "Our DFT code, r²SCAN DFPT permittivity and Born charges with their ground state (6 atoms, 72 k-points): 1.7 min on 16 vCPUs (AMD EPYC).", "Our DFT code, r²SCAN DFPT Γ-point phonons with their ground state (6 atoms, 72 k-points): 6.8 min on 16 vCPUs (AMD EPYC).", "pydefect, finite-size charge corrections, 11 runs: 2 to 3 s each on 4 vCPUs, summing to 25 s.", "Its runs, timed or not, include those on the perfect crystal, and any on an element, but not those behind its hull of competing phases."]}}